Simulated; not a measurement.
{"formula": "Bi2Cu2ZrO4Se2", "space_group": "I4/mmm", "property": "refractive index and optical absorption", "method": {"name": "r²SCAN by independent particles, moved to HSE06's gap, without excitons, local fields, phonons or spin–orbit coupling", "program": "dft", "known_error": "In our tests on 54 crystals with direct gaps over 1.2 eV, it missed the refractive index measured below the gap by 3% on average, while Abbe numbers were about a quarter too high, and absorption near the edge was often only half the measured."}, "notes": ["If p, d or f levels of Bi form a band edge, spin–orbit coupling mixes them, which can shrink the spread between polarisations.", "The onsets share the error of HSE06's gap. In our tests on 56 compounds of Tl, Pb or Bi, HSE06 without spin–orbit coupling missed the measured gap by 0.5 eV on average, and was usually too wide.", "The remaining notes are on the crystal's structure and ground state.", "r²SCAN binds monovalent Cu in oxides too weakly against divalent Cu and the metal, by about 0.1 eV for each Cu atom in our test against measurement. So it makes Cu₂O unstable against CuO and Cu, though the real one is stable.", "The ground state's two gaps alone don't show whether spin–orbit coupling has inverted the bands.", "r²SCAN puts Cu's and Ag's filled d levels too high, so such a compound's gap is typically 0.8 to 1.5 eV too narrow, and can close.", "With spin–orbit coupling a gap in r²SCAN is usually too narrow, unless the bands are inverted, so it needn't be nearer the real one than the gap without."], "caution": "Some of these results are doubtful; see the notes after them.", "values": {"refractive_index_at_long_wavelengths": 3.16, "electronic_permittivity": 9.98, "refractive_index_at_589_nm": 3.88, "refractive_index_at_589_nm_by_polarisation": {"across c": 3.89, "along c": 3.87}, "birefringence_at_long_wavelengths": 0.002, "birefringence_at_589_nm": 0.017, "abbe_number": null, "onset_of_direct_absorption_at_1_per_μm_eV": 1.51, "onset_above_band_gap_eV": 0.37, "onset_of_direct_absorption_at_10_per_μm_eV": 2.19, "direct_absorption_at_589_nm_per_μm": 8.1, "efficiency_of_an_ideal_solar_cell_0.5_μm_thick_by_direct_absorption_percent": 21.4}, "structure": {"cell": {"a": 3.771, "c": 23.832}, "sites": [["Bi", "4e", 0, 0, 0.3927], ["Cu", "4d", 0, 0.5, 0.25], ["Zr", "2a", 0, 0, 0], ["O", "8g", 0, 0.5, 0.0522], ["Se", "4e", 0, 0, 0.1815]], "relaxed_in": "r²SCAN", "starting_structure": "a calculated one from the Alexandria database"}, "ground_state": {"method": "r²SCAN", "program": "dft", "energy_above_hull_meV_per_atom": 52, "magnetic_order": "none"}, "notes_on_the_results": {"notes": ["Every transition is moved up by 0.60 eV, which makes the least direct gap 1.49 eV, as in HSE06. The band gap in HSE06 is 1.15 eV, and without phonons nothing is absorbed between the two.", "The transition across r²SCAN's least direct gap, at Γ, is allowed: its Kane energy 2|p|²/m is 1.95 eV, as a mean over polarisations (2.9 across c and 0.00 along c). That is summed over the 2 transitions within about 0.03 eV of the lowest.", "Some polarisation reaches 1 per μm at 1.50 eV, and at 1.91 eV all of them do, a spread of 0.41 eV. By axis, it is first reached at 1.50 eV across c and 1.91 eV along c.", "Up to 8 eV, the mean ε₂, smoothed by 0.1 eV, has peaks of 8.4 at 2.4 eV, 8.8 at 3.3 eV, 11 at 4.2 eV and 11 at 6.1 eV.", "Light of 589 nm lies above the direct gap, so the index there is the real part of a complex one, which we haven't tested and which can change fast with the wavelength. The mean index doesn't rise from 656 nm to 486, where it is 3.71 and 3.48, so it has no Abbe number.", "Sunlight (AM1.5G) offers 42.5 mA/cm² above the band gap of 1.15 eV, of which a film 500 nm thick on a mirror, with no reflection at its front, absorbs 27.5 by direct transitions. With only the radiative loss of a perfect absorber with that gap, a film's efficiency would be 21.4%. With so indirect a gap a real film also absorbs with a phonon's help, as silicon does, and could be far more efficient.", "Spin–orbit coupling, which is left out, narrows the least direct gap by 0.47 eV, and may move the onsets by as much. The absorption at 589 nm could then be much stronger. A solar cell's efficiency could be far from this one."]}, "run_times": {"this_property": ["HSE06 single point with band energies (11 atoms, 147 k-points, bands at 4 k-points): 38 s on 16 vCPUs (Intel Xeon).", "r²SCAN single point with independent-particle optics (11 atoms, 200 k-points, 109 bands, k·p interpolation between the k-points): 72 s on 4 vCPUs (Intel Xeon).", "r²SCAN single point with independent-particle optics (11 atoms, 200 k-points, 1 k-point for the optics, 20 empty bands): 26 s on 4 vCPUs (Intel Xeon).", "Together these used 17 vCPU-minutes."]}}